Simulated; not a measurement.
{"formula": "Cs2Mn3Se4", "space_group": "Ibam", "property": "lattice thermal conductivity", "of": {"temperature_K": 600}, "method": {"name": "the phonons' Boltzmann equation with three-phonon, four-phonon and isotope scattering but none by spins, and wave-like tunnelling between branches, on forces from r²SCAN+rVV10", "program": "The DFT code, phono3py 4.13 and FourPhonon 1.3, with our own scripts for the force constants", "known_error": "In our tests near 300 K, some in PBEsol, crystals that were too anharmonic for this method or had imaginary modes came out at 0.3 to 4 times the measured value."}, "notes": ["The crystal is taken as perfectly ordered, and any mixing of its elements on one kind of site, as in a solid solution, would usually lower the conductivity, and greatly if their masses differ widely.", "The forces are those of the antiferromagnetic state that was calculated, at 0 K. Heat that the spins carry is left out, and so is their scattering of phonons. That scattering would lower the lattice's part, above all where the spins are disordered. In our test at 300 K, MnF₂, MnO and MnTe, and NiO and Fe₂O₃ with a U, came out at 0.7 to 1.4 times their measured conductivities, but Cr₂O₃ at 3.4 times.", "An element's sites are numbered in the order in which the structure lists them.", "Wavevectors q are in the reciprocal axes of the conventional cell.", "The remaining notes are on the crystal's structure and ground state.", "Without a U, the gap in r²SCAN+rVV10 of a compound with moments on an open d shell can be several times too narrow.", "r²SCAN+rVV10 can choose the wrong magnetic order, or give one to a crystal that really has none."], "caution": "Some of these results are doubtful; see the notes after them.", "values": {"conductivity_W_per_m_K": null}, "structure": {"cell": {"a": 6.028, "b": 11.869, "c": 14.532}, "sites": [["Cs", "8j", 0.2339, 0.3793, 0], ["Mn", "4a", 0, 0, 0.25], ["Mn", "8g", 0, 0.2599, 0.25], ["Se", "16k", 0.2301, 0.1312, 0.1508]], "relaxed_in": "r²SCAN+rVV10", "starting_structure": "a calculated one from the Materials Project"}, "ground_state": {"method": "r²SCAN+rVV10", "program": "dft", "energy_above_hull_meV_per_atom": 0, "magnetic_order": "antiferromagnetic"}, "notes_on_the_results": {"notes": ["The conductivity isn't settled, since in displacements as large as thermal motion's at 600 K the cubic forces are 33.6% of the harmonic ones, and we trust force constants of the lattice at rest only up to 30%. Its phonons' widths are on average 3.6% of their frequencies. The fitted force constants give no imaginary phonon.", "The solution itself came to 0.75 W/(m K), as a mean over directions. That and the figures below may be far off, and count as no values. In our tests, crystals that were too anharmonic mostly came out at 0.4 to 0.9 times their measured conductivities, but CuI at 4 times. The force constants were fitted to the forces in 78 randomly displaced supercells, with Born charges found by perturbation theory with PBEsol+U, on the crystal as relaxed in that, with a U of 3.9 eV on Mn.", "By direction, the solution came to 0.83 W/(m K) along a, 0.78 along b and 0.63 along c.", "The heat capacity is 1.42 MJ/(m³ K). In displacements as large as classical thermal motion's, the cubic forces are 34% of the harmonic ones. The strongest bonds set that figure, which says little of a loosely held atom. Over all the modes, most of which carry little heat, the phonons' widths are on average 3.6% of their frequencies, and would be 2.2% without four-phonon scattering. Four-phonon collisions make 21% of the scattering of those that carry the heat.", "Half of the heat is carried by phonons below 35 cm⁻¹, and nine tenths below 100, in a spectrum that reaches 258. Half is carried by free paths of over 8.1 nm, in modes that hold 1.6% of the heat capacity. Half is carried by phonons that are faster than 1.5 km/s, and half by those that live longer than 5.0 ps. These medians follow whichever modes still carry the heat, so more scattering can raise them.", "By frequency, in steps of 20 cm⁻¹ from zero, the shares of the heat are 23, 36, 20, 8, 4, 2, 2 and 2%, with 5% above 160. By branch, counted from the lowest at each wavevector, the first 6 carry 25, 15, 21, 6, 3 and 2%, and the other 48 together 28%.", "These are the 8 modes with the largest shares of the heat on this mesh of 450 wavevectors, each with its number of equivalent wavevectors, its frequency, speed and lifetime, and their joint share: branch 3 at q = (0, 0, 1/5), ×2, 14 cm⁻¹, 3.0 km/s, 43 ps, 3.1%; branch 3 at q = (0, 1/5, 0), ×2, 18 cm⁻¹, 3.2 km/s, 19 ps, 2.2%; branch 3 at q = (1/9, 1/5, 0), ×4, 27 cm⁻¹, 3.0 km/s, 11 ps, 1.9%; branch 1 at q = (0, 1/5, 1/5), ×4, 12 cm⁻¹, 1.6 km/s, 38 ps, 1.9%; branch 1 at q = (1/9, 1/5, 2/5), ×8, 20 cm⁻¹, 1.6 km/s, 26 ps, 1.8%; branch 3 at q = (1/9, 1/5, 1/5), ×8, 31 cm⁻¹, 3.0 km/s, 5.5 ps, 1.7%; branch 3 at q = (1/9, 0, 0), ×2, 20 cm⁻¹, 3.1 km/s, 14 ps, 1.7%; branch 1 at q = (0, 1/5, 0), ×2, 11 cm⁻¹, 1.9 km/s, 44 ps, 1.7%. The modes nearest Γ also stand for the longer waves that the mesh misses, so their shares, and those of the lowest frequencies, depend on the mesh. The four-phonon rates are sampled at random, so the lifetime and share of a mode that is scattered mostly that way can be far off.", "It would be 29% higher without four-phonon scattering, the same with one isotope of each element, and the same by relaxation times, which treat every collision as resisting the flow. Tunnelling between modes gives 20% of it, or 0.15 W/(m K), which is left out of the shares of the heat above. Our own correction for the longest sound waves, which phono3py's mesh samples poorly, gives 8% of the conductivity. In grains of 100 nm, whose walls scatter every phonon, it is 0.66 W/(m K), or 88% as much. That includes 0.15 W/(m K) of tunnelling, which was calculated again with the walls' scattering added to the modes' widths. Of the heat in those grains, tunnelling aside, half is carried below 39 cm⁻¹ and nine tenths below 115, and the lowest three branches carry 56%. With tunnelling, the conductivity within such a grain is 0.75 W/(m K) along a, 0.69 along b and 0.54 along c. Tunnelling isn't calculated again for the mean values without four-phonon scattering and with one isotope of each element, but is held at 0.15 W/(m K).", "By the fitted force constants, the lowest optical mode at Γ is 47 cm⁻¹, with 52% of its kinetic energy on Cs, 30% on Se and 18% on Mn (15% on Mn2); and the lowest mode of the waves that double the cell, at q = (0, 1/2, 1/2), is 28 cm⁻¹, with 41% of its kinetic energy on Cs, 41% on Se and 18% on Mn (13% on Mn2). Under 40 cm⁻¹ the fit can be off by tens of cm⁻¹, and can hide a weak instability. A mode can be low because its atoms are heavy, so these shares needn't show which atom is held most loosely.", "A separate calculation of its harmonic spectrum, by frozen waves, found no imaginary mode at its own wavevectors."]}, "run_times": {"this_property": ["Drawing of randomly displaced supercells: 2 s on 4 vCPUs (AMD EPYC).", "r²SCAN+rVV10 single point, 82 runs (spin-polarised): from 23 s (54 atoms, 4 k-points) to 2.5 min (90 atoms, 9 k-points) on 16 vCPUs, summing to 76 min.", "PBEsol+U single point, 2 runs (18 atoms, spin-polarised): 31 s (24 k-points) and 70 s (80 k-points) on 4 vCPUs (AMD EPYC).", "PBEsol+U relaxation (18 atoms, 24 k-points, spin-polarised, 5 steps): 26 s on 16 vCPUs (AMD EPYC).", "PBEsol+U single point with band energies, 2 runs (18 atoms, 80 k-points, spin-polarised): 25 s (bands at 4 k-points) and 58 s (bands at 58 k-points) on 16 vCPUs (AMD EPYC).", "PBEsol+U DFPT permittivity and Born charges with their ground state (18 atoms, 45 k-points, further k-points of its own for the field's response, spin-polarised): 91 s on 16 vCPUs (AMD EPYC).", "phono3py and FourPhonon, phonon Boltzmann transport with three-phonon scattering and randomly sampled four-phonon processes, after a fit of force constants to given forces (18 atoms, 450 three-phonon q-points): 4.4 min on 16 vCPUs (AMD EPYC).", "Together these used 22 vCPU-hours."]}}